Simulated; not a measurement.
{"formula": "LaIr3AuB", "space_group": "P6/mmm", "property": "Bader charges", "method": {"name": "r²SCAN, with Bader's analysis of the density", "program": "our DFT code", "known_error": "In our tests on over 100 crystals, our DFT code's and VASP's mean charges of an element differed by 0.01 e in the median, and by about 0.3 e at most, in perchlorates, where our DFT code's match a calculation with all the electrons."}, "notes": ["Sites are numbered by element in the order of the structure's list, and are given only where an element's atoms differ by 0.05 e or more.", "A Bader charge is not an oxidation state: in a salt it's usually smaller, and in an alloy it also counts how the atoms share the space.", "Our own script averages the atoms' charges, and gives any maximum of the density on a bond between two like atoms of a non-metal or metalloid to those atoms.", "Electrons between the atoms, as in an electride, count as an atom's unless the density has a maximum there.", "The values leave out spin–orbit coupling."], "values": {"mean_charges_e": {"La": 1.7, "Ir": -0.47, "Au": -0.47, "B": 0.18}, "charges_of_unlike_sites_e": {"La1": 1.74, "La2": 1.65}, "mean_basin_volumes_Å3": {"La": 19.4, "Ir": 18.1, "Au": 19.1, "B": 6.1}}, "structure": {"cell": {"a": 5.516, "c": 7.511}, "sites": [["La", "1a", 0, 0, 0], ["La", "1b", 0, 0, 0.5], ["Ir", "6i", 0.5, 0, 0.3039], ["Au", "2c", "1/3", "2/3", 0], ["B", "2d", "1/3", "2/3", 0.5]], "relaxed_in": "r²SCAN", "starting_structure": "a calculated one, made by putting other elements into a structure from the Materials Project or the Crystallography Open Database and relaxing it with the learned potential PET-OMat"}, "ground_state": {"method": "r²SCAN", "program": "our DFT code", "energy_above_hull_meV_per_atom": 21, "magnetic_order": "none"}, "run_times": {"this_property": ["Our DFT code, r²SCAN single point with Bader charges (12 atoms, 567 k-points): 34 s on 4 vCPUs (AMD EPYC)."]}}